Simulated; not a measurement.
{"series": "Defects on Mg's site in MgO, at a charge of −1, as scatterers of heat", "what_changes": "the guest", "about": "These values are gathered from the members' own records, and the series may have further members that aren't given here. A pair of members is compared in the methods that have both. The methods disagree on it if two put it in opposite orders, each by more than any stated margin, and it's otherwise too close to tell if one is within that margin. Signs are counted likewise. A percentage is null where the mean size is within the margin. Agreement between methods doesn't show that they're right.", "quantities": [{"quantity": "the thermal resistivity that 1e20 defects per cm³ add at 300 K, in m K/kW", "methods_and_checks": ["Each value is from VASP's force constants in that method, our T-matrix for one defect, and phono3py's Boltzmann equation, with our own sum over the three lowest branches. HSE06 and PBEsol take part of their force constants from r²SCAN, so the three aren't independent. Scattering by free carriers is left out, and for dopants that give them the measured added resistivity is typically four times r²SCAN's. For other impurities r²SCAN's is typically off by a factor of 1.6, either way. Both missed our pass mark of 1.5. Defects nearly always lower the conductivity, so the tally of signs says little here."], "members": [{"member": "Li", "r²SCAN": 1.95, "HSE06": 1.94, "PBEsol": 2.18}, {"member": "B", "note": "In r²SCAN the guest has moved 0.7 Å off the site of the Mg that it replaces, so it isn't a plain substitution.", "r²SCAN": 10.2, "HSE06": 9.87, "PBEsol": 10.2}, {"member": "Na", "r²SCAN": 1.53, "HSE06": 1.53, "PBEsol": 1.61}, {"member": "K", "r²SCAN": 5.55, "HSE06": 5.35, "PBEsol": 5.5}, {"member": "Cu", "r²SCAN": 4.97, "HSE06": 4.74, "PBEsol": 5.18}, {"member": "Ag", "r²SCAN": 7.31, "HSE06": 7.14, "PBEsol": 7.33}, {"member": "Sb", "r²SCAN": 23.3, "HSE06": 24.8, "PBEsol": 23.7}, {"member": "Re", "r²SCAN": 13.5, "HSE06": 12.9, "PBEsol": 13.8}, {"member": "Au", "r²SCAN": 9.13, "HSE06": 8.77, "PBEsol": 9.13}], "agreement": {"all methods": {"on_each_member's_sign": {"agree": 9, "disagree": 0}, "on_each_pair's_order": {"agree": 36, "disagree": 0}}, "HSE06 against r²SCAN": {"on_each_member's_sign": {"agree": 9, "disagree": 0}, "on_each_pair's_order": {"agree": 36, "disagree": 0}, "mean_difference": -0.0444, "mean_absolute_difference_as_percent_of_the_mean_size": 4.4, "mean_absolute_difference_in_changes_between_members_as_percent_of_their_mean_size": 7.5}, "PBEsol against r²SCAN": {"on_each_member's_sign": {"agree": 9, "disagree": 0}, "on_each_pair's_order": {"agree": 36, "disagree": 0}, "mean_difference": 0.132, "mean_absolute_difference_as_percent_of_the_mean_size": 1.7, "mean_absolute_difference_in_changes_between_members_as_percent_of_their_mean_size": 2.5}}}, {"quantity": "the fall in the conductivity, as a mean over directions, at 300 K with 1e20 defects per cm³, in per cent", "methods_and_checks": ["Each value is from VASP's force constants in that method, our T-matrix for one defect, and phono3py's Boltzmann equation, with our own sum over the three lowest branches. HSE06 and PBEsol take part of their force constants from r²SCAN, so the three aren't independent. Scattering by free carriers is left out, and for dopants that give them the measured added resistivity is typically four times r²SCAN's. For other impurities r²SCAN's is typically off by a factor of 1.6, either way. Both missed our pass mark of 1.5. Defects nearly always lower the conductivity, so the tally of signs says little here."], "members": [{"member": "Li", "r²SCAN": 9.0, "HSE06": 9.0, "PBEsol": 9.9}, {"member": "B", "note": "In r²SCAN the guest has moved 0.7 Å off the site of the Mg that it replaces, so it isn't a plain substitution.", "r²SCAN": 33.8, "HSE06": 33.6, "PBEsol": 34.0}, {"member": "Na", "r²SCAN": 7.2, "HSE06": 7.3, "PBEsol": 7.5}, {"member": "K", "r²SCAN": 21.8, "HSE06": 21.5, "PBEsol": 21.7}, {"member": "Cu", "r²SCAN": 20.0, "HSE06": 19.6, "PBEsol": 20.7}, {"member": "Ag", "r²SCAN": 26.9, "HSE06": 26.8, "PBEsol": 27.0}, {"member": "Sb", "r²SCAN": 53.9, "HSE06": 55.9, "PBEsol": 54.5}, {"member": "Re", "r²SCAN": 40.5, "HSE06": 39.7, "PBEsol": 41.0}, {"member": "Au", "r²SCAN": 31.5, "HSE06": 31.0, "PBEsol": 31.6}], "agreement": {"margin": 1.0, "all methods": {"on_each_member's_sign": {"agree": 9, "disagree": 0}, "on_each_pair's_order": {"agree": 35, "disagree": 0, "too_close_to_tell": 1}}, "HSE06 against r²SCAN": {"on_each_member's_sign": {"agree": 9, "disagree": 0}, "on_each_pair's_order": {"agree": 36, "disagree": 0}, "mean_difference": -0.0222, "mean_absolute_difference_as_percent_of_the_mean_size": 1.8, "mean_absolute_difference_in_changes_between_members_as_percent_of_their_mean_size": 4.4}, "PBEsol against r²SCAN": {"on_each_member's_sign": {"agree": 9, "disagree": 0}, "on_each_pair's_order": {"agree": 35, "disagree": 0, "too_close_to_tell": 1}, "mean_difference": 0.367, "mean_absolute_difference_as_percent_of_the_mean_size": 1.4, "mean_absolute_difference_in_changes_between_members_as_percent_of_their_mean_size": 2.2}}}, {"quantity": "the guest's mean stiffness against being moved alone, as a change in per cent from that of the atom that it replaces", "methods_and_checks": ["Each value is from VASP's force constants in that method, our T-matrix for one defect, and phono3py's Boltzmann equation, with our own sum over the three lowest branches. HSE06 and PBEsol take part of their force constants from r²SCAN, so the three aren't independent. Scattering by free carriers is left out, and for dopants that give them the measured added resistivity is typically four times r²SCAN's. For other impurities r²SCAN's is typically off by a factor of 1.6, either way. Both missed our pass mark of 1.5."], "members": [{"member": "Li", "r²SCAN": -69.0, "HSE06": -71.0, "PBEsol": -70.0}, {"member": "B", "note": "In r²SCAN the guest has moved 0.7 Å off the site of the Mg that it replaces, so it isn't a plain substitution.", "r²SCAN": 9.0, "HSE06": 17.0, "PBEsol": 1.0}, {"member": "Na", "r²SCAN": -14.0, "HSE06": -21.0, "PBEsol": -21.0}, {"member": "K", "r²SCAN": 22.0, "HSE06": 24.0, "PBEsol": 22.0}, {"member": "Cu", "r²SCAN": -68.0, "HSE06": -68.0, "PBEsol": -75.0}, {"member": "Ag", "r²SCAN": -26.0, "HSE06": -27.0, "PBEsol": -33.0}, {"member": "Sb", "r²SCAN": 33.0, "HSE06": 33.0, "PBEsol": 25.0}, {"member": "Re", "r²SCAN": 100.0, "HSE06": 101.0, "PBEsol": 102.0}, {"member": "Au", "r²SCAN": -43.0, "HSE06": -45.0, "PBEsol": -49.0}], "agreement": {"margin": 2.0, "all methods": {"on_each_member's_sign": {"agree": 8, "disagree": 0, "too_close_to_tell": 1}, "on_each_pair's_order": {"agree": 35, "disagree": 1}}, "HSE06 against r²SCAN": {"on_each_member's_sign": {"agree": 9, "disagree": 0}, "on_each_pair's_order": {"agree": 35, "disagree": 0, "too_close_to_tell": 1}, "mean_difference": -0.111, "mean_absolute_difference_as_percent_of_the_mean_size": 6.0, "mean_absolute_difference_in_changes_between_members_as_percent_of_their_mean_size": 6.9}, "PBEsol against r²SCAN": {"on_each_member's_sign": {"agree": 8, "disagree": 0, "too_close_to_tell": 1}, "on_each_pair's_order": {"agree": 35, "disagree": 0, "too_close_to_tell": 1}, "mean_difference": -4.67, "mean_absolute_difference_as_percent_of_the_mean_size": 12.0, "mean_absolute_difference_in_changes_between_members_as_percent_of_their_mean_size": 6.7}}}]}